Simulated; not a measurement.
{"formula": "MoFe2P12", "space_group": "Pbcn", "property": "point defect", "of": {"defect": "Se on P's site", "site": ["P", "8d", 0.0872, 0.4381, 0.3559]}, "method": {"name": "r²SCAN supercell at one k-point, searched from several starting structures in PBEsol, corrected for its size, and set against HSE06's band edges", "program": "VASP 6.6.1, with our DFT code for the band edges and the permittivity, and pydefect 0.10.1 for the correction"}, "notes": ["Only the nearest neighbours are listed, so longer bonds may be left out. HSE06 may make the gap of a non-magnetic compound of Fe far too wide, as it does pyrite's by over 1 eV, so levels may lie nearer one edge or both than is given. The edges' error also passes into the formation energies of charged states, and of those with a shallow or localised carrier.", "The remaining notes are on the crystal's structure and ground state.", "r²SCAN puts the magnetic metals Cr, Fe and Co too low in energy beside many of their compounds, so one that has been made can seem unstable, most of all where that element is among its competing phases."], "caution": "Some of these results are doubtful; see the notes after them.", "structure": {"cell": {"a": 13.734, "b": 5.676, "c": 11.102}, "sites": [["Mo", "4c", 0, 0.1001, 0.25], ["Fe", "8d", 0.1505, 0.3961, 0.5417], ["P", "8d", 0.0081, 0.2461, 0.6012], ["P", "8d", 0.0872, 0.4381, 0.3559], ["P", "8d", 0.0917, 0.235, 0.0609], ["P", "8d", 0.1686, 0.016, 0.8044], ["P", "8d", 0.1893, 0.3807, 0.7295], ["P", "8d", 0.2025, 0.0315, 0.5002]], "relaxed_in": "r²SCAN", "starting_structure": "a measured one from the Crystallography Open Database"}, "values": {"host_band_gap_eV": 0.64, "stable_charges": [1, 0], "further_charges_may_be_stable": true, "transition_levels": [{"charges": "+1/0", "above_valence_band_eV": 0.62, "below_conduction_band_eV": 0.02, "kind": "shallow donor"}], "formation_energy_with_fermi_level_at_valence_band_top_eV": {"+1": 0.38, "0": 1.0}, "formation_energy_with_fermi_level_in_mid_gap_eV": 0.7, "growth_for_these_energies": {"favours_the_defect": "most", "chemical_potentials_from_elements_at_0_K_eV": {"Se": -0.18, "P": -0.03}, "in_equilibrium_with": ["solid MoP₄ from the Materials Project", "solid MoSe₂ from the Materials Project", "solid PSe from the Materials Project"]}}, "ground_state": {"method": "r²SCAN", "program": "our DFT code", "energy_above_hull_meV_per_atom": 3, "magnetic_order": "none"}, "notes_on_the_results": {"notes": ["Charges from +1 to −1 were calculated, in a supercell of 120 atoms whose images lie 11.4 Å apart. There, at one mean-value k-point, away from Γ, VASP relaxed twelve defect structures with PBEsol, and then, with r²SCAN, the best at each charge that the defect held. A relaxation stops, often at its first step in the second functional, once it is predicted to gain under 4 meV more in the first or 8 meV in the second, and that gain is counted. One that runs out of steps may have up to 50 meV left. The size correction (after Kumagai and Oba) uses a static permittivity of 23 to 24 by axis, from our DFT code's perturbation theory with r²SCAN. That functional gives this crystal a direct gap of only 0.53 eV, so the permittivity is a rough one, from a coarse k-mesh that avoids the points of high symmetry. Of three sites it is on the one that is lowest at a charge of +1, by 0.03 and 0.40 eV in PBEsol. Its other charges were started only there, and on another site its levels may differ. Of the six sites that P has, only three were calculated.", "Aligned by the mean electrostatic potential, HSE06's valence-band top lies 0.47 eV below r²SCAN's, and its conduction-band bottom 0.06 eV above r²SCAN's, whose gap is 0.10 eV with the supercell's settings. Unless it is said below, a deep level stays put while those edges move, so its depth changes by that edge's shift.", "The level (+1/0) is shallow: no deeper state of its electron was found by a search that began in PBEsol, and a hydrogen-like model with a calculated band mass of 0.61 free-electron masses binds it by roughly 0.015 eV.", "At a charge of +1, it has 1 Fe at 2.32 Å, 2 P at 2.33 to 2.43 Å and 1 Mo at 2.58 Å, where P had 2 P at 2.23 to 2.27 Å, 1 Fe at 2.25 Å and 1 Mo at 2.55 Å.", "These energies put the crystal 3 meV per atom above its competing phases of other formulas, which is within the functional's error, so it is taken as level with them, which narrows the chemical potentials' range or fixes them.", "This method can miss carriers that trap themselves on low-spin Co in its oxides, so it may miss one on Fe here, and a shallow level may in truth be deep. At a charge of −1 the extra electrons spread widely from each of the search's usual starting structures that settled in PBEsol, whose conduction band lies too low. So four distorted starting structures were relaxed again at a k-point where that band lies 0.35 eV higher. None gave a settled structure with those electrons localised in the gap. A DX centre isn't ruled out.", "The remaining notes are on the crystal's structure and ground state.", "In r²SCAN, a gap as narrow as this crystal's is often half the real one, or less."], "on_the_method": {"known_error": "Twenty donors' levels were 0.15 eV from measured ones on average, but the seven deeper than 0.1 eV were 0.4 off and the worst 1.4; formation energies were 0.5 eV off for Schottky and Frenkel pairs, nearly all in halides, and a like calculation of neutral oxygen vacancies was 0.8 eV off."}}, "run_times": {"this_property": ["Our DFT code, r²SCAN single point (60 atoms, 12 k-points): 29 s on 4 vCPUs (AMD EPYC).", "Our DFT code, HSE06 single point with band energies (60 atoms, 8 k-points, bands at 2 k-points): 6.2 min on 32 vCPUs (AMD EPYC).", "Our DFT code, r²SCAN single point with band energies (60 atoms, 45 k-points, bands at 4 k-points): 18 s on 16 vCPUs (AMD EPYC).", "Our DFT code, r²SCAN DFPT permittivity and Born charges with their ground state (60 atoms, 12 k-points): 30 min on 16 vCPUs (AMD EPYC).", "Our DFT code, r²SCAN DFPT Γ-point phonons with their ground state (60 atoms, 12 k-points): 11 h on 16 vCPUs (AMD EPYC).", "pydefect, finite-size charge corrections, 11 runs: 2 to 3 s each on 4 vCPUs (AMD EPYC), summing to 28 s.", "Its runs, timed or not, include those on the perfect crystal, and any on an element, but not those behind its hull of competing phases."]}}